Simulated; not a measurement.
{"formula": "FeAsTe", "space_group": "P2_1/c", "property": "Mössbauer parameters", "of": {"nucleus": "57Fe"}, "method": {"name": "r²SCAN", "program": "dft", "known_error": "In our tests its isomer shifts missed 37 measured ones by 0.07 mm/s on average, and its splittings were typically a quarter off, but far more in FeSi, FeP and FeSe and where d orbitals are nearly degenerate."}, "notes": ["The parameters are for atoms at rest. The splitting has the sign of eQVzz, for the excited nucleus's tabulated quadrupole moment Q of +160 mb (Stone, IAEA, INDC(NDS)-0833, 2021).", "The isomer shift is against α-iron, at room temperature, from the density at the nucleus by a straight line that is fitted to measured shifts.", "Spin–orbit coupling is left out, which can move the gradients at and beside Te. In our tests it moved some heavy elements' by next to nothing, and Bi's in Bi₂Se₃ by over half."], "caution": "The crystal's structure or ground state is in some doubt; see the notes after the results.", "structure": {"cell": {"a": 6.201, "b": 6.102, "c": 6.226, "beta": 114.13}, "sites": [["Fe", "4e", 0.2146, 0.0094, 0.2078], ["As", "4e", 0.1431, 0.1478, 0.8376], ["Te", "4e", 0.3464, 0.6284, 0.1342]], "relaxed_in": "r²SCAN", "starting_structure": "a calculated one from the Materials Project"}, "values": {"sites": {"Fe": {"isomer_shift_mm_per_s": 0.33, "quadrupole_splitting_mm_per_s": 0.68, "Vzz_1e21_V_per_m2": 3.72, "asymmetry": 0.76, "Vzz_axis": "at 49° to its shortest bond (to As)"}}}, "ground_state": {"method": "r²SCAN", "program": "dft", "energy_above_hull_meV_per_atom": 0, "magnetic_order": "none"}, "notes_on_the_results": {"notes": ["By Löwdin's projections, Fe's d orbitals hold 7.10 electrons, and dxy + dx²−y² − (dxz + dyz)/2 − dz² is +0.09, with z along the axis of Vzz. These counts move charge from anions to cations, so they compare only between sites with like neighbours, and to about 0.03 electron. A positive imbalance makes Vzz more positive, but uneven p orbitals, which aren't counted, often outweigh it.", "The remaining notes are on the crystal's structure and ground state.", "Without spin–orbit coupling, a narrow gap in r²SCAN of a compound of Sb, Te, Hg or Tl can be too wide as well as too narrow."]}, "run_times": {"this_property": ["r²SCAN single point with electric field gradients (12 atoms, 180 k-points): 40 s on 4 vCPUs (Intel Xeon).", "r²SCAN single point (12 atoms, 180 k-points): 61 s on 4 vCPUs (AMD EPYC).", "Together these used 6.7 vCPU-minutes."]}}